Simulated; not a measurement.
{"formula": "Ac2AuP2O", "space_group": "C2/m", "property": "refractive index and optical absorption", "method": {"name": "r²SCAN by independent particles, moved to HSE06's gap, without excitons, local fields, phonons or spin–orbit coupling", "program": "dft", "known_error": "In our tests on 54 crystals with direct gaps over 1.2 eV, it missed the refractive index measured below the gap by 3% on average, while Abbe numbers were about a quarter too high, and absorption near the edge was often only half the measured."}, "notes": ["Coordinates of k are in the reciprocal axes of the conventional cell.", "The remaining notes are on the crystal's structure and ground state.", "The ground state's two gaps alone don't show whether spin–orbit coupling has inverted the bands."], "caution": "The crystal's structure or ground state is in some doubt; see the notes after the results.", "values": {"refractive_index_at_long_wavelengths": 3.42, "electronic_permittivity": 11.7, "refractive_index_at_589_nm": 3.68, "refractive_index_at_589_nm_by_polarisation": {"perpendicular to the bc plane": 3.24, "along c": 3.55, "along b": 4.21}, "birefringence_at_long_wavelengths": 0.772, "birefringence_at_589_nm": 0.973, "abbe_number": null, "onset_of_direct_absorption_at_1_per_μm_eV": 0.92, "onset_above_band_gap_eV": 0.56, "onset_of_direct_absorption_at_10_per_μm_eV": 1.77, "direct_absorption_at_589_nm_per_μm": 21, "efficiency_of_an_ideal_solar_cell_0.5_μm_thick_by_direct_absorption_percent": 6.1}, "structure": {"cell": {"a": 15.914, "b": 4.369, "c": 10.399, "beta": 129.97}, "sites": [["Ac", "4i", 0.1296, 0, 0.4501], ["Ac", "4i", 0.1732, 0, 0.1121], ["Au", "4i", 0.4118, 0, 0.2035], ["P", "4i", 0.1434, 0, 0.7674], ["P", "4i", 0.4577, 0, 0.8627], ["O", "4i", 0.2752, 0, 0.4218]], "relaxed_in": "r²SCAN", "starting_structure": "a guess, made by putting other elements into another crystal's structure, and relaxing or resizing it with learned potentials"}, "ground_state": {"method": "r²SCAN", "program": "dft", "energy_above_hull_meV_per_atom": 0, "magnetic_order": "none"}, "notes_on_the_results": {"notes": ["Every transition is moved up by 0.26 eV, which makes the least direct gap 0.51 eV, as in HSE06. The band gap in HSE06 is 0.36 eV, and without phonons nothing is absorbed between the two.", "The transition across r²SCAN's least direct gap, at a point near k = (0.19, 0, −0.29), is weak: its Kane energy 2|p|²/m is 0.01 eV, as a mean over polarisations. The first transition at that point whose mean Kane energy is 1 eV or more lies 0.48 eV higher.", "Direct absorption that is under 1 per μm, but can still matter in a thick piece, begins at the least direct gap of 0.51 eV.", "Some polarisation reaches 1 per μm at 0.88 eV, and at 1.69 eV all of them do, a spread of 0.81 eV. The first polarisation lies along b and the last nearly perpendicular to the ab plane, 90° apart.", "Up to 8 eV, the mean ε₂, smoothed by 0.1 eV, has peaks of 4.3 at 1.2 eV, 7.5 at 2.3 eV and 10 at 3.9 eV.", "Light of 589 nm lies above the direct gap, so the index there is the real part of a complex one, which we haven't tested and which can change fast with the wavelength. The mean index doesn't rise from 656 nm to 486, where it is 3.74 and 3.45, so it has no Abbe number.", "Sunlight (AM1.5G) offers 67.4 mA/cm² above the band gap of 0.36 eV, of which a film 500 nm thick on a mirror, with no reflection at its front, absorbs 54.9 by direct transitions. With only the radiative loss of a perfect absorber with that gap, a film's efficiency would be 6.1%. That is as uncertain as the absorption near the edge.", "The shift exceeds the gap that it corrects, so the strength of the absorption near the edge is uncertain. Local fields, which are strong in a molecule or a molecular ion, would lower the index most along its bonds, and can halve the birefringence. If p, d or f levels of Au form a band edge, spin–orbit coupling mixes them, which can brighten a weak or forbidden transition, though not one that parity forbids, and can shrink the spread between polarisations.", "The onsets share the error of HSE06's gap. In our tests on 27 semiconductors to which it gave under 1 eV, HSE06 missed the measured gap by 0.2 eV on average.", "The remaining notes are on the crystal's structure and ground state.", "In r²SCAN, a gap as narrow as this crystal's is often half the real one, or less."]}, "run_times": {"this_property": ["HSE06 single point with band energies, 3 runs (12 atoms, 72 k-points): from 26 s (bands at 7 k-points) to 50 s (bands at 14 k-points) on 32 vCPUs, summing to 2.0 min.", "r²SCAN single point with independent-particle optics, 2 runs (12 atoms, 135 k-points): 66 s (1 k-point for the optics, 64 empty bands) and 30 min (100 empty bands, k·p interpolation between the k-points) on 4 vCPUs (Intel Xeon).", "Together these used 3.2 vCPU-hours."]}}